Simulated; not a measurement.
{"formula": "NaLuRuH6", "space_group": "F-43m", "property": "spin–orbit splittings at the band edges", "method": {"name": "r²SCAN with spin–orbit coupling", "program": "dft", "known_error": "In our tests on 11 semiconductors with no atom heavier than tellurium, r²SCAN's split-off energies were typically 5% under the measured ones (in Carrier and Wei, arXiv:cond-mat/0403409), while its gaps are usually too narrow, and its spin splittings have had only one test against measurement (Sakano et al., arXiv:1205.3005)."}, "notes": ["The bands, and so the gap, were made self-consistent with spin–orbit coupling, with no atom moved.", "Coordinates of k are in the reciprocal axes of the conventional cell.", "The remaining notes are on the crystal's structure and ground state.", "The gap in r²SCAN is typically 20 to 30% too narrow, by our tests."], "structure": {"cell": {"a": 6.884}, "sites": [["Na", "4a", 0, 0, 0], ["Lu", "4b", 0.5, 0.5, 0.5], ["Ru", "4c", 0.25, 0.25, 0.25], ["H", "24g", 0.0042, 0.25, 0.25]], "relaxed_in": "r²SCAN", "starting_structure": "a calculated one, made by putting other elements into a structure from the Materials Project or the Crystallography Open Database and relaxing it with the learned potential PET-OMat"}, "values": {"r²SCAN_gap_without_the_coupling_eV": 3.01, "r²SCAN_gap_with_the_coupling_eV": 2.96, "valence_top_at": "near k = (0.69, 0.69, 0)", "conduction_bottom_at": "X", "valence_spin_splitting_meV": 53, "conduction_spin_splitting_meV": 0, "conduction_spin_splitting_coefficient_α_eV_Å": "under 0.05"}, "ground_state": {"method": "r²SCAN", "program": "dft", "energy_above_hull_meV_per_atom": 0, "magnetic_order": "none"}, "notes_on_the_results": {"notes": ["Without the coupling, the valence edge at W has three levels within 250 meV. With it, the second pair of levels there lies 171 meV lower than the first, and the third 281 meV lower. The closest fit to one threefold level has a split-off energy of 153 meV, with the reverse of the coupling's sign in p orbitals. That doesn't count as a value, since unrelated levels can fit an energy so far under their spread by chance.", "Without the coupling, the conduction edge isn't a threefold level that lies clear of the other bands, so it gets no split-off energy.", "Spins at the valence edge: the band's two branches lie 53 meV apart. The edge is a valley away from the k-points at which time reversal makes them meet, so it has no linear coefficient.", "Spins at the conduction edge: the band's two branches lie within 1 meV of each other. Near X they have no splitting that is linear in k, or one with a coefficient under 0.05 eV Å. The fit gives about 0.021, which is too small to be resolved here."]}, "run_times": {"this_property": ["r²SCAN+SOC single point with band energies (9 atoms, 5×5×5 k-mesh, with a search for the band edges over many further k-points): 8 s on 16 vCPUs (AMD EPYC)."]}}